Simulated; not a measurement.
{"formula": "Ca2P2O7", "space_group": "P2_1/c", "property": "infrared spectrum", "method": {"name": "r²SCAN, from the harmonic vibrations at Γ and the Born charges", "program": "dft", "known_error": "In our tests of r²SCAN on 200 measured infrared and Raman lines of 41 crystals, half of the frequencies were within 1.6% and nine in ten within 7%, soft ones worst, but no intensity was compared with a measurement."}, "notes": ["By symmetry, the optical modes are 33Ag + 33Bg, seen in Raman spectra alone; and 32Au + 31Bu, seen in infrared spectra alone.", "Only a few kinds of bond are examined in naming a mode's motion, so it may also stretch others.", "The lines are at their harmonic, transverse frequencies. Stability away from Γ wasn't calculated. Intensities are areas, averaged over directions and for a mole of the formula as it's written. A relative one has the largest as 100, and is null where symmetry forbids the line. Brackets give the direction of the field that is absorbed. Only the main shares of the kinetic energy are given.", "The remaining notes are on the crystal's structure and ground state.", "A real form can lie above another if it is made at high pressure or temperature. DFT can also misrank two forms, as r²SCAN puts rutile above anatase, and hcp Co above bcc.", "The gap in r²SCAN is typically 20 to 30% too narrow, by our tests."], "caution": "The crystal's structure or ground state is in some doubt; see the notes after the results.", "values": {"infrared_active_lines": 63, "strongest_line_cm-1": 1105, "its_intensity_km_per_mol": 913, "total_intensity_km_per_mol": 7099, "highest_polar_longitudinal_frequency_cm-1": 1218, "lines": [{"frequency_cm-1": 63, "symmetry": "Bg", "relative_intensity": null, "raman_active": true, "kinetic_energy": "O 59%, P 21%, Ca 20%", "motion": "turns P₂O₇ groups"}, {"frequency_cm-1": 72, "symmetry": "Au (∥ b)", "relative_intensity": 0, "raman_active": false, "kinetic_energy": "O 56%, P 22%, Ca 22%", "motion": "shifts P₂O₇ groups"}, {"frequency_cm-1": 76, "symmetry": "Ag", "relative_intensity": null, "raman_active": true, "kinetic_energy": "O 64%, P 23%", "motion": "turns P₂O₇ groups"}, {"frequency_cm-1": 83, "symmetry": "Bg", "relative_intensity": null, "raman_active": true, "kinetic_energy": "O 58%, Ca 31%"}, {"frequency_cm-1": 83, "symmetry": "Ag", "relative_intensity": null, "raman_active": true, "kinetic_energy": "O 53%, P 24%, Ca 23%"}, {"frequency_cm-1": 90, "symmetry": "Ag", "relative_intensity": null, "raman_active": true, "kinetic_energy": "Ca 58%, O 30%"}, {"frequency_cm-1": 94, "symmetry": "Au (∥ b)", "relative_intensity": 2, "raman_active": false, "kinetic_energy": "O 54%, Ca 33%"}, {"frequency_cm-1": 99, "symmetry": "Bu (⊥ b)", "relative_intensity": 1, "raman_active": false, "kinetic_energy": "O 70%, P 17%"}, {"frequency_cm-1": 104, "symmetry": "Bg", "relative_intensity": null, "raman_active": true, "kinetic_energy": "O 62%, P 29%", "motion": "shifts P₂O₇ groups"}, {"frequency_cm-1": 109, "symmetry": "Bu (⊥ b)", "relative_intensity": 0, "raman_active": false, "kinetic_energy": "O 60%, P 25%, Ca 15%"}, {"frequency_cm-1": 109, "symmetry": "Ag", "relative_intensity": null, "raman_active": true, "kinetic_energy": "O 59%, P 26%, Ca 15%", "motion": "shifts P₂O₇ groups"}, {"frequency_cm-1": 114, "symmetry": "Au (∥ b)", "relative_intensity": 4, "raman_active": false, "kinetic_energy": "O 77%, Ca 17%"}, {"frequency_cm-1": 121, "symmetry": "Bu (⊥ b)", "relative_intensity": 10, "raman_active": false, "kinetic_energy": "O 67%, Ca 23%"}, {"frequency_cm-1": 123, "symmetry": "Ag", "relative_intensity": null, "raman_active": true, "kinetic_energy": "O 52%, Ca 36%"}, {"frequency_cm-1": 133, "symmetry": "Bg", "relative_intensity": null, "raman_active": true, "kinetic_energy": "O 50%, Ca 29%, P 21%"}, {"frequency_cm-1": 135, "symmetry": "Au (∥ b)", "relative_intensity": 0, "raman_active": false, "kinetic_energy": "O 47%, Ca 45%"}, {"frequency_cm-1": 137, "symmetry": "Ag", "relative_intensity": null, "raman_active": true, "kinetic_energy": "O 79%"}, {"frequency_cm-1": 143, "symmetry": "Bu (⊥ b)", "relative_intensity": 9, "raman_active": false, "kinetic_energy": "O 55%, Ca 33%"}, {"frequency_cm-1": 144, "symmetry": "Bg", "relative_intensity": null, "raman_active": true, "kinetic_energy": "O 54%, P 27%, Ca 19%", "motion": "shifts P₂O₇ groups"}, {"frequency_cm-1": 153, "symmetry": "Bg", "relative_intensity": null, "raman_active": true, "kinetic_energy": "O 54%, Ca 40%"}, {"frequency_cm-1": 156, "symmetry": "Bu (⊥ b)", "relative_intensity": 0, "raman_active": false, "kinetic_energy": "O 79%, Ca 20%", "motion": "turns P₂O₇ groups"}, {"frequency_cm-1": 156, "symmetry": "Au (∥ b)", "relative_intensity": 0, "raman_active": false, "kinetic_energy": "O 59%, Ca 35%"}, {"frequency_cm-1": 157, "symmetry": "Ag", "relative_intensity": null, "raman_active": true, "kinetic_energy": "Ca 56%, O 41%"}, {"frequency_cm-1": 163, "symmetry": "Bu (⊥ b)", "relative_intensity": 3, "raman_active": false, "kinetic_energy": "Ca 53%, O 45%"}, {"frequency_cm-1": 165, "symmetry": "Bg", "relative_intensity": null, "raman_active": true, "kinetic_energy": "O 57%, Ca 39%"}, {"frequency_cm-1": 166, "symmetry": "Au (∥ b)", "relative_intensity": 0, "raman_active": false, "kinetic_energy": "O 64%, Ca 23%"}, {"frequency_cm-1": 170, "symmetry": "Au (∥ b)", "relative_intensity": 1, "raman_active": false, "kinetic_energy": "Ca 50%, O 40%"}, {"frequency_cm-1": 171, "symmetry": "Ag", "relative_intensity": null, "raman_active": true, "kinetic_energy": "O 73%, Ca 23%"}, {"frequency_cm-1": 180, "symmetry": "Bg", "relative_intensity": null, "raman_active": true, "kinetic_energy": "O 64%, Ca 32%"}, {"frequency_cm-1": 181, "symmetry": "Bu (⊥ b)", "relative_intensity": 2, "raman_active": false, "kinetic_energy": "O 57%, Ca 38%"}, {"frequency_cm-1": 187, "symmetry": "Ag", "relative_intensity": null, "raman_active": true, "kinetic_energy": "O 52%, Ca 39%"}, {"frequency_cm-1": 189, "symmetry": "Bg", "relative_intensity": null, "raman_active": true, "kinetic_energy": "O 48%, Ca 47%"}, {"frequency_cm-1": 189, "symmetry": "Au (∥ b)", "relative_intensity": 5, "raman_active": false, "kinetic_energy": "O 57%, Ca 37%"}, {"frequency_cm-1": 197, "symmetry": "Ag", "relative_intensity": null, "raman_active": true, "kinetic_energy": "Ca 64%, O 28%"}, {"frequency_cm-1": 202, "symmetry": "Bu (⊥ b)", "relative_intensity": 20, "raman_active": false, "kinetic_energy": "Ca 69%, O 22%"}, {"frequency_cm-1": 206, "symmetry": "Au (∥ b)", "relative_intensity": 1, "raman_active": false, "kinetic_energy": "Ca 52%, O 38%"}, {"frequency_cm-1": 209, "symmetry": "Au (∥ b)", "relative_intensity": 0, "raman_active": false, "kinetic_energy": "O 63%, Ca 21%, P 16%"}, {"frequency_cm-1": 209, "symmetry": "Bg", "relative_intensity": null, "raman_active": true, "kinetic_energy": "Ca 57%, O 36%"}, {"frequency_cm-1": 216, "symmetry": "Au (∥ b)", "relative_intensity": 2, "raman_active": false, "kinetic_energy": "O 50%, Ca 41%"}, {"frequency_cm-1": 217, "symmetry": "Ag", "relative_intensity": null, "raman_active": true, "kinetic_energy": "Ca 72%, O 22%"}, {"frequency_cm-1": 223, "symmetry": "Ag", "relative_intensity": null, "raman_active": true, "kinetic_energy": "O 54%, Ca 39%"}, {"frequency_cm-1": 223, "symmetry": "Bu (⊥ b)", "relative_intensity": 14, "raman_active": false, "kinetic_energy": "O 54%, Ca 43%"}, {"frequency_cm-1": 231, "symmetry": "Bu (⊥ b)", "relative_intensity": 1, "raman_active": false, "kinetic_energy": "O 52%, Ca 43%"}, {"frequency_cm-1": 233, "symmetry": "Bg", "relative_intensity": null, "raman_active": true, "kinetic_energy": "Ca 79%, O 17%"}, {"frequency_cm-1": 241, "symmetry": "Au (∥ b)", "relative_intensity": 0, "raman_active": false, "kinetic_energy": "Ca 70%, O 22%"}, {"frequency_cm-1": 246, "symmetry": "Bg", "relative_intensity": null, "raman_active": true, "kinetic_energy": "O 64%, Ca 34%"}, {"frequency_cm-1": 252, "symmetry": "Ag", "relative_intensity": null, "raman_active": true, "kinetic_energy": "O 56%, Ca 36%"}, {"frequency_cm-1": 254, "symmetry": "Bg", "relative_intensity": null, "raman_active": true, "kinetic_energy": "Ca 57%, O 30%"}, {"frequency_cm-1": 261, "symmetry": "Bg", "relative_intensity": null, "raman_active": true, "kinetic_energy": "O 66%, Ca 22%"}, {"frequency_cm-1": 262, "symmetry": "Bu (⊥ b)", "relative_intensity": 31, "raman_active": false, "kinetic_energy": "Ca 64%, O 30%"}, {"frequency_cm-1": 267, "symmetry": "Ag", "relative_intensity": null, "raman_active": true, "kinetic_energy": "O 47%, Ca 45%"}, {"frequency_cm-1": 267, "symmetry": "Bu (⊥ b)", "relative_intensity": 11, "raman_active": false, "kinetic_energy": "Ca 53%, O 43%"}, {"frequency_cm-1": 268, "symmetry": "Au (∥ b)", "relative_intensity": 6, "raman_active": false, "kinetic_energy": "O 60%, Ca 32%"}, {"frequency_cm-1": 281, "symmetry": "Ag", "relative_intensity": null, "raman_active": true, "kinetic_energy": "Ca 54%, O 39%"}, {"frequency_cm-1": 288, "symmetry": "Au (∥ b)", "relative_intensity": 35, "raman_active": false, "kinetic_energy": "Ca 65%, O 31%"}, {"frequency_cm-1": 295, "symmetry": "Bu (⊥ b)", "relative_intensity": 15, "raman_active": false, "kinetic_energy": "Ca 49%, O 45%"}, {"frequency_cm-1": 310, "symmetry": "Bg", "relative_intensity": null, "raman_active": true, "kinetic_energy": "Ca 47%, O 45%"}, {"frequency_cm-1": 319, "symmetry": "Au (∥ b)", "relative_intensity": 2, "raman_active": false, "kinetic_energy": "O 84%", "motion": "bends P₂O₇ groups"}, {"frequency_cm-1": 328, "symmetry": "Bu (⊥ b)", "relative_intensity": 0, "raman_active": false, "kinetic_energy": "O 77%, P 17%", "motion": "bends P₂O₇ groups"}, {"frequency_cm-1": 328, "symmetry": "Ag", "relative_intensity": null, "raman_active": true, "kinetic_energy": "O 88%", "motion": "bends P₂O₇ groups"}, {"frequency_cm-1": 329, "symmetry": "Bg", "relative_intensity": null, "raman_active": true, "kinetic_energy": "O 82%", "motion": "bends P₂O₇ groups"}, {"frequency_cm-1": 333, "symmetry": "Au (∥ b)", "relative_intensity": 0, "raman_active": false, "kinetic_energy": "O 79%", "motion": "bends P₂O₇ groups"}, {"frequency_cm-1": 334, "symmetry": "Ag", "relative_intensity": null, "raman_active": true, "kinetic_energy": "O 88%", "motion": "bends P₂O₇ groups"}, {"frequency_cm-1": 344, "symmetry": "Au (∥ b)", "relative_intensity": 2, "raman_active": false, "kinetic_energy": "O 85%", "motion": "bends P₂O₇ groups"}, {"frequency_cm-1": 349, "symmetry": "Ag", "relative_intensity": null, "raman_active": true, "kinetic_energy": "O 88%", "motion": "bends P₂O₇ groups"}, {"frequency_cm-1": 351, "symmetry": "Bg", "relative_intensity": null, "raman_active": true, "kinetic_energy": "O 78%", "motion": "bends P₂O₇ groups"}, {"frequency_cm-1": 352, "symmetry": "Bu (⊥ b)", "relative_intensity": 0, "raman_active": false, "kinetic_energy": "O 84%", "motion": "bends P₂O₇ groups"}, {"frequency_cm-1": 367, "symmetry": "Bu (⊥ b)", "relative_intensity": 0, "raman_active": false, "kinetic_energy": "O 82%, P 16%", "motion": "bends P₂O₇ groups"}, {"frequency_cm-1": 369, "symmetry": "Bg", "relative_intensity": null, "raman_active": true, "kinetic_energy": "O 77%", "motion": "bends P₂O₇ groups"}, {"frequency_cm-1": 425, "symmetry": "Bu (⊥ b)", "relative_intensity": 3, "raman_active": false, "kinetic_energy": "O 98%", "motion": "bends P₂O₇ groups"}, {"frequency_cm-1": 431, "symmetry": "Au (∥ b)", "relative_intensity": 1, "raman_active": false, "kinetic_energy": "O 99%", "motion": "bends P₂O₇ groups"}, {"frequency_cm-1": 441, "symmetry": "Bg", "relative_intensity": null, "raman_active": true, "kinetic_energy": "O 98%", "motion": "bends P₂O₇ groups"}, {"frequency_cm-1": 447, "symmetry": "Ag", "relative_intensity": null, "raman_active": true, "kinetic_energy": "O 98%", "motion": "bends P₂O₇ groups"}, {"frequency_cm-1": 482, "symmetry": "Bu (⊥ b)", "relative_intensity": 6, "raman_active": false, "kinetic_energy": "O 94%", "motion": "bends P₂O₇ groups"}, {"frequency_cm-1": 490, "symmetry": "Bg", "relative_intensity": null, "raman_active": true, "kinetic_energy": "O 94%", "motion": "bends P₂O₇ groups"}, {"frequency_cm-1": 492, "symmetry": "Au (∥ b)", "relative_intensity": 11, "raman_active": false, "kinetic_energy": "O 90%", "motion": "bends P₂O₇ groups"}, {"frequency_cm-1": 493, "symmetry": "Ag", "relative_intensity": null, "raman_active": true, "kinetic_energy": "O 93%", "motion": "bends P₂O₇ groups"}, {"frequency_cm-1": 519, "symmetry": "Bu (⊥ b)", "relative_intensity": 19, "raman_active": false, "kinetic_energy": "O 71%, P 27%", "motion": "bends P₂O₇ groups"}, {"frequency_cm-1": 522, "symmetry": "Bg", "relative_intensity": null, "raman_active": true, "kinetic_energy": "O 76%, P 23%", "motion": "bends P₂O₇ groups"}, {"frequency_cm-1": 525, "symmetry": "Ag", "relative_intensity": null, "raman_active": true, "kinetic_energy": "O 75%, P 24%", "motion": "bends P₂O₇ groups"}, {"frequency_cm-1": 527, "symmetry": "Bg", "relative_intensity": null, "raman_active": true, "kinetic_energy": "O 76%, P 24%", "motion": "bends P₂O₇ groups"}, {"frequency_cm-1": 528, "symmetry": "Ag", "relative_intensity": null, "raman_active": true, "kinetic_energy": "O 75%, P 24%", "motion": "bends P₂O₇ groups"}, {"frequency_cm-1": 530, "symmetry": "Au (∥ b)", "relative_intensity": 3, "raman_active": false, "kinetic_energy": "O 81%, P 18%", "motion": "bends P₂O₇ groups"}, {"frequency_cm-1": 540, "symmetry": "Bu (⊥ b)", "relative_intensity": 2, "raman_active": false, "kinetic_energy": "O 78%, P 21%", "motion": "bends P₂O₇ groups"}, {"frequency_cm-1": 545, "symmetry": "Au (∥ b)", "relative_intensity": 8, "raman_active": false, "kinetic_energy": "O 73%, P 27%", "motion": "bends P₂O₇ groups"}, {"frequency_cm-1": 548, "symmetry": "Au (∥ b)", "relative_intensity": 6, "raman_active": false, "kinetic_energy": "O 70%, P 30%", "motion": "bends P₂O₇ groups"}, {"frequency_cm-1": 549, "symmetry": "Ag", "relative_intensity": null, "raman_active": true, "kinetic_energy": "O 63%, P 34%", "motion": "bends P₂O₇ groups"}, {"frequency_cm-1": 564, "symmetry": "Bu (⊥ b)", "relative_intensity": 9, "raman_active": false, "kinetic_energy": "O 67%, P 31%", "motion": "bends P₂O₇ groups"}, {"frequency_cm-1": 566, "symmetry": "Bg", "relative_intensity": null, "raman_active": true, "kinetic_energy": "O 77%, P 22%", "motion": "bends P₂O₇ groups"}, {"frequency_cm-1": 568, "symmetry": "Au (∥ b)", "relative_intensity": 9, "raman_active": false, "kinetic_energy": "O 72%, P 26%", "motion": "bends P₂O₇ groups"}, {"frequency_cm-1": 568, "symmetry": "Bu (⊥ b)", "relative_intensity": 17, "raman_active": false, "kinetic_energy": "O 74%, P 24%", "motion": "bends P₂O₇ groups"}, {"frequency_cm-1": 582, "symmetry": "Ag", "relative_intensity": null, "raman_active": true, "kinetic_energy": "O 73%, P 25%", "motion": "bends P₂O₇ groups"}, {"frequency_cm-1": 602, "symmetry": "Ag", "relative_intensity": null, "raman_active": true, "kinetic_energy": "O 75%, P 24%", "motion": "bends P₂O₇ groups"}, {"frequency_cm-1": 606, "symmetry": "Au (∥ b)", "relative_intensity": 0, "raman_active": false, "kinetic_energy": "O 75%, P 24%", "motion": "bends P₂O₇ groups"}, {"frequency_cm-1": 607, "symmetry": "Bg", "relative_intensity": null, "raman_active": true, "kinetic_energy": "O 68%, P 26%", "motion": "bends P₂O₇ groups"}, {"frequency_cm-1": 614, "symmetry": "Bu (⊥ b)", "relative_intensity": 0, "raman_active": false, "kinetic_energy": "O 79%, P 19%", "motion": "bends P₂O₇ groups"}, {"frequency_cm-1": 615, "symmetry": "Bg", "relative_intensity": null, "raman_active": true, "kinetic_energy": "O 78%, P 21%", "motion": "bends P₂O₇ groups"}, {"frequency_cm-1": 747, "symmetry": "Bu (⊥ b)", "relative_intensity": 8, "raman_active": false, "kinetic_energy": "P 52%, O 47%", "motion": "stretches P–O symmetrically"}, {"frequency_cm-1": 749, "symmetry": "Au (∥ b)", "relative_intensity": 4, "raman_active": false, "kinetic_energy": "O 50%, P 50%", "motion": "stretches P–O symmetrically"}, {"frequency_cm-1": 767, "symmetry": "Bg", "relative_intensity": null, "raman_active": true, "kinetic_energy": "O 55%, P 45%", "motion": "stretches P–O symmetrically"}, {"frequency_cm-1": 768, "symmetry": "Ag", "relative_intensity": null, "raman_active": true, "kinetic_energy": "O 55%, P 45%", "motion": "stretches P–O symmetrically"}, {"frequency_cm-1": 963, "symmetry": "Ag", "relative_intensity": null, "raman_active": true, "kinetic_energy": "O 77%, P 23%", "motion": "stretches P–O"}, {"frequency_cm-1": 971, "symmetry": "Bu (⊥ b)", "relative_intensity": 43, "raman_active": false, "kinetic_energy": "O 79%, P 21%", "motion": "stretches P–O"}, {"frequency_cm-1": 973, "symmetry": "Au (∥ b)", "relative_intensity": 63, "raman_active": false, "kinetic_energy": "O 78%, P 22%", "motion": "stretches P–O"}, {"frequency_cm-1": 983, "symmetry": "Bg", "relative_intensity": null, "raman_active": true, "kinetic_energy": "O 78%, P 22%", "motion": "stretches P–O"}, {"frequency_cm-1": 1002, "symmetry": "Ag", "relative_intensity": null, "raman_active": true, "kinetic_energy": "O 94%", "motion": "stretches P–O"}, {"frequency_cm-1": 1004, "symmetry": "Bg", "relative_intensity": null, "raman_active": true, "kinetic_energy": "O 88%", "motion": "stretches P–O antisymmetrically"}, {"frequency_cm-1": 1009, "symmetry": "Bu (⊥ b)", "relative_intensity": 33, "raman_active": false, "kinetic_energy": "O 92%", "motion": "stretches P–O antisymmetrically"}, {"frequency_cm-1": 1016, "symmetry": "Au (∥ b)", "relative_intensity": 21, "raman_active": false, "kinetic_energy": "O 94%", "motion": "stretches P–O antisymmetrically"}, {"frequency_cm-1": 1035, "symmetry": "Bu (⊥ b)", "relative_intensity": 40, "raman_active": false, "kinetic_energy": "O 74%, P 26%", "motion": "stretches P–O"}, {"frequency_cm-1": 1041, "symmetry": "Au (∥ b)", "relative_intensity": 0, "raman_active": false, "kinetic_energy": "O 73%, P 27%", "motion": "stretches P–O"}, {"frequency_cm-1": 1048, "symmetry": "Ag", "relative_intensity": null, "raman_active": true, "kinetic_energy": "O 63%, P 37%", "motion": "stretches P–O"}, {"frequency_cm-1": 1053, "symmetry": "Bu (⊥ b)", "relative_intensity": 30, "raman_active": false, "kinetic_energy": "O 60%, P 40%", "motion": "stretches P–O antisymmetrically"}, {"frequency_cm-1": 1056, "symmetry": "Bg", "relative_intensity": null, "raman_active": true, "kinetic_energy": "O 67%, P 33%", "motion": "stretches P–O"}, {"frequency_cm-1": 1062, "symmetry": "Au (∥ b)", "relative_intensity": 5, "raman_active": false, "kinetic_energy": "O 59%, P 40%", "motion": "stretches P–O antisymmetrically"}, {"frequency_cm-1": 1065, "symmetry": "Bg", "relative_intensity": null, "raman_active": true, "kinetic_energy": "O 61%, P 39%", "motion": "stretches P–O antisymmetrically"}, {"frequency_cm-1": 1070, "symmetry": "Ag", "relative_intensity": null, "raman_active": true, "kinetic_energy": "O 63%, P 36%", "motion": "stretches P–O"}, {"frequency_cm-1": 1096, "symmetry": "Au (∥ b)", "relative_intensity": 6, "raman_active": false, "kinetic_energy": "O 61%, P 39%", "motion": "stretches P–O antisymmetrically"}, {"frequency_cm-1": 1099, "symmetry": "Ag", "relative_intensity": null, "raman_active": true, "kinetic_energy": "O 63%, P 37%", "motion": "stretches P–O"}, {"frequency_cm-1": 1101, "symmetry": "Bg", "relative_intensity": null, "raman_active": true, "kinetic_energy": "O 63%, P 37%", "motion": "stretches P–O"}, {"frequency_cm-1": 1105, "symmetry": "Bu (⊥ b)", "relative_intensity": 100, "raman_active": false, "kinetic_energy": "O 61%, P 39%", "motion": "stretches P–O antisymmetrically"}, {"frequency_cm-1": 1142, "symmetry": "Ag", "relative_intensity": null, "raman_active": true, "kinetic_energy": "O 60%, P 40%", "motion": "stretches P–O antisymmetrically"}, {"frequency_cm-1": 1145, "symmetry": "Au (∥ b)", "relative_intensity": 72, "raman_active": false, "kinetic_energy": "O 59%, P 41%", "motion": "stretches P–O antisymmetrically"}, {"frequency_cm-1": 1149, "symmetry": "Bu (⊥ b)", "relative_intensity": 69, "raman_active": false, "kinetic_energy": "O 58%, P 41%", "motion": "stretches P–O antisymmetrically"}, {"frequency_cm-1": 1156, "symmetry": "Ag", "relative_intensity": null, "raman_active": true, "kinetic_energy": "O 57%, P 42%", "motion": "stretches P–O antisymmetrically"}, {"frequency_cm-1": 1161, "symmetry": "Bg", "relative_intensity": null, "raman_active": true, "kinetic_energy": "O 59%, P 40%", "motion": "stretches P–O antisymmetrically"}, {"frequency_cm-1": 1192, "symmetry": "Bu (⊥ b)", "relative_intensity": 3, "raman_active": false, "kinetic_energy": "O 58%, P 42%", "motion": "stretches P–O antisymmetrically"}, {"frequency_cm-1": 1198, "symmetry": "Bg", "relative_intensity": null, "raman_active": true, "kinetic_energy": "O 57%, P 43%", "motion": "stretches P–O antisymmetrically"}, {"frequency_cm-1": 1202, "symmetry": "Au (∥ b)", "relative_intensity": 5, "raman_active": false, "kinetic_energy": "O 58%, P 42%", "motion": "stretches P–O antisymmetrically"}]}, "structure": {"cell": {"a": 5.332, "b": 8.487, "c": 13.751, "beta": 112.95}, "sites": [["Ca", "4e", 0.0204, 0.1859, 0.2643], ["Ca", "4e", 0.3514, 0.1123, 0.5904], ["P", "4e", 0.2996, 0.7353, 0.027], ["P", "4e", 0.4062, 0.5119, 0.6807], ["O", "4e", 0.0746, 0.6579, 0.0522], ["O", "4e", 0.2471, 0.7411, 0.911], ["O", "4e", 0.2503, 0.5994, 0.7358], ["O", "4e", 0.2874, 0.0313, 0.7571], ["O", "4e", 0.3104, 0.1567, 0.163], ["O", "4e", 0.3336, 0.5855, 0.5653], ["O", "4e", 0.432, 0.1456, 0.4153]], "relaxed_in": "r²SCAN", "starting_structure": "a calculated one from the Materials Project"}, "ground_state": {"method": "r²SCAN", "program": "dft", "energy_above_hull_meV_per_atom": 6, "magnetic_order": "none"}, "notes_on_the_results": {"notes": ["The Born charges, as means over directions and each element's atoms, are 2.47 for Ca, 3.37 for P and −1.67 for O. A line's dipole needn't follow from the mean Born charges, since their principal values run from −3.26 to −0.83 for O.", "The remaining notes are on the crystal's structure and ground state.", "The crystal lies 6 meV per atom above another structure of this formula, in space group P4_1."]}, "run_times": {"this_property": ["r²SCAN DFPT Γ-point phonons, permittivity and Born charges with their ground state (44 atoms, 24 k-points, further k-points of its own for the field's response): 2.7 min on 16 vCPUs (AMD EPYC)."]}}